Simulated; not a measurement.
{"formula": "Rb2CdP2O7", "space_group": "P2_1/c", "property": "lattice thermal conductivity", "of": {"temperature_K": 600}, "method": {"name": "the phonons' Boltzmann equation with three-phonon, four-phonon and isotope scattering, and wave-like tunnelling between branches, on forces from r²SCAN", "program": "The DFT code, phono3py 4.13 and FourPhonon 1.3, with our own scripts for the force constants", "known_error": "In our tests near 300 K, some in PBEsol, crystals that were too anharmonic for this method or had imaginary modes came out at 0.3 to 4 times the measured value."}, "notes": ["The crystal is taken as perfectly ordered, and any mixing of its elements on one kind of site, as in a solid solution, would usually lower the conductivity, and greatly if their masses differ widely.", "An element's sites are numbered in the order in which the structure lists them.", "Wavevectors q are in the reciprocal axes of the conventional cell.", "The remaining notes are on the crystal's structure and ground state.", "The gap in r²SCAN is typically 20 to 30% too narrow, by our tests."], "caution": "Some of these results are doubtful; see the notes after them.", "values": {"conductivity_W_per_m_K": null}, "structure": {"cell": {"a": 5.391, "b": 9.946, "c": 15.614, "beta": 92.59}, "sites": [["Rb", "4e", 0.2152, 0.1553, 0.0749], ["Rb", "4e", 0.2373, 0.0204, 0.389], ["Cd", "4e", 0.2397, 0.1142, 0.8126], ["P", "4e", 0.2607, 0.7249, 0.2733], ["P", "4e", 0.2549, 0.7451, 0.5873], ["O", "4e", 0.016, 0.7037, 0.7876], ["O", "4e", 0.0893, 0.6232, 0.6001], ["O", "4e", 0.162, 0.659, 0.0189], ["O", "4e", 0.2439, 0.6646, 0.1764], ["O", "4e", 0.294, 0.6017, 0.3303], ["O", "4e", 0.4798, 0.6795, 0.782], ["O", "4e", 0.4712, 0.2082, 0.9188]], "relaxed_in": "r²SCAN", "starting_structure": "a calculated one from the Materials Project"}, "ground_state": {"method": "r²SCAN", "program": "dft", "energy_above_hull_meV_per_atom": 0, "magnetic_order": "none"}, "notes_on_the_results": {"notes": ["The conductivity isn't settled, since at 600 K the calculated widths of its phonons are on average 23.4% of their frequencies, counting none as over 100%, and we trust this perturbation theory only up to 8%. Without four-phonon scattering, whose calculated rates are unsure once they are so high, the mean width would be 8.4%. The fitted force constants give no imaginary phonon.", "The solution itself came to 0.57 W/(m K), as a mean over directions. That and the figures below may be far off, and count as no values. In our tests, crystals that were too anharmonic mostly came out at 0.4 to 0.9 times their measured conductivities, but CuI at 4 times. The force constants were fitted to the forces in 70 randomly displaced supercells, with Born charges found by perturbation theory with r²SCAN.", "By direction, the solution came to 0.63 W/(m K) along a, 0.56 along b and 0.54 along c, and its principal values are 0.52, 0.56 and 0.64. The lowest lies 18° from the normal to a and b.", "The heat capacity is 2.10 MJ/(m³ K). In displacements as large as classical thermal motion's, the cubic forces are 20% of the harmonic ones. The strongest bonds set that figure, which says little of a loosely held atom. Over all the modes, most of which carry little heat, the phonons' widths are on average 23.4% of their frequencies, and would be 8.4% without four-phonon scattering. Four-phonon collisions make 51% of the scattering of those that carry the heat.", "Half of the heat is carried by phonons below 34 cm⁻¹, and nine tenths below 571, in a spectrum that reaches 1210 and whose widest gap runs from 731 to 853. Half is carried by free paths of over 2.0 nm, in modes that hold 0.62% of the heat capacity. Half is carried by phonons that are faster than 1.6 km/s, and half by those that live longer than 1.0 ps. These medians follow whichever modes still carry the heat, so more scattering can raise them.", "By frequency, in steps of 100 cm⁻¹ from zero, the shares of the heat are 71, 6, 1, 0, 0, 12, 1, 0 and 3%, with 5% above 900. By branch, counted from the lowest at each wavevector, the first 6 carry 25, 13, 11, 5, 5 and 1%, and the other 138 together 40%.", "These are the 8 modes with the largest shares of the heat on this mesh of 105 wavevectors, each with its number of equivalent wavevectors, its frequency, speed and lifetime, and their joint share: branch 3 at q = (0, 1/5, 0), ×2, 27 cm⁻¹, 3.8 km/s, 3.5 ps, 6.8%; branch 1 at q = (0, 0, 1/3), ×2, 10 cm⁻¹, 1.6 km/s, 16 ps, 6.6%; branch 1 at q = (0, 1/5, 0), ×2, 10 cm⁻¹, 1.4 km/s, 15 ps, 4.2%; branch 2 at q = (0, 0, 1/3), ×2, 16 cm⁻¹, 2.1 km/s, 4.3 ps, 3.0%; branch 1 at q = (1/7, 0, 0), ×2, 16 cm⁻¹, 1.9 km/s, 3.9 ps, 2.9%; branch 5 at q = (0, 1/5, 1/3), ×4, 35 cm⁻¹, 3.0 km/s, 1.1 ps, 2.5%; branch 107 at q = (0, 1/5, 1/3), ×4, 568 cm⁻¹, 3.4 km/s, 1.1 ps, 2.0%; branch 4 at q = (0, 0, 1/3), ×2, 26 cm⁻¹, 2.5 km/s, 1.6 ps, 1.7%. The modes nearest Γ also stand for the longer waves that the mesh misses, so their shares, and those of the lowest frequencies, depend on the mesh. The four-phonon rates are sampled at random, so the lifetime and share of a mode that is scattered mostly that way can be far off.", "It would be 33% higher without four-phonon scattering, the same with one isotope of each element, and the same by relaxation times, which treat every collision as resisting the flow. Tunnelling between modes gives 81% of it, or 0.47 W/(m K), which is left out of the shares of the heat above. Our own correction for the longest sound waves, which phono3py's mesh samples poorly, gives 3% of the conductivity. In grains of 100 nm, whose walls scatter every phonon, it is 0.57 W/(m K), or 100% as much. That includes 0.47 W/(m K) of tunnelling, which was calculated again with the walls' scattering added to the modes' widths. Of the heat in those grains, tunnelling aside, half is carried below 35 cm⁻¹ and nine tenths below 574, and the lowest three branches carry 47%. With tunnelling, the conductivity within such a grain is 0.63 W/(m K) along a, 0.55 along b and 0.53 along c. Tunnelling isn't calculated again for the mean values without four-phonon scattering and with one isotope of each element, but is held at 0.47 W/(m K).", "By the fitted force constants, the lowest optical mode at Γ is 33 cm⁻¹, moving the atoms mostly along b, with 36% of its kinetic energy on Cd, 25% on O, 25% on Rb (14% on Rb2 and 12% on Rb1) and 13% on P; and the lowest mode of the waves that double the cell, at q = (0, 0, 1/2), is 16 cm⁻¹, moving the atoms mostly along b, with 37% of its kinetic energy on Rb (19% on Rb2 and 18% on Rb1), 26% on Cd, 24% on O and 13% on P. Under 40 cm⁻¹ the fit can be off by tens of cm⁻¹, and can hide a weak instability. A mode can be low because its atoms are heavy, so these shares needn't show which atom is held most loosely.", "At 600 K its phonons are strongly damped. Heat then also shifts their frequencies, which is left out, and can change the value by a third or more. The widths and the four-phonon share may be too high, and the conductivity too low, since the crystal has stiff bonds, with phonons up to 1210 cm⁻¹, and where such bonds swing, as in a molecular ion, this method can overstate four-phonon scattering.", "A separate calculation of its harmonic spectrum, by frozen waves, found no imaginary mode at its own wavevectors."]}, "run_times": {"this_property": ["Drawing of randomly displaced supercells: 5 s on 4 vCPUs (AMD EPYC).", "r²SCAN single point, 74 runs: from 10 s (144 atoms, 2 k-points) to 2.3 min (240 atoms, 3 k-points) on 16 vCPUs, summing to 41 min.", "r²SCAN DFPT permittivity and Born charges with their ground state (48 atoms, 16 k-points, further k-points of its own for the field's response): 49 s on 16 vCPUs (AMD EPYC).", "phono3py and FourPhonon, phonon Boltzmann transport with three-phonon scattering and randomly sampled four-phonon processes, after a fit of force constants to given forces (48 atoms, 105 three-phonon q-points): 25 min on 16 vCPUs (AMD EPYC).", "Together these used 18 vCPU-hours."]}}